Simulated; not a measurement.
{"material": "amorphous SiO₂/largely crystalline HfO₂ with an oxide layer of 75% La and 25% Rb", "family": "dipole layers between amorphous silica and largely crystalline hafnia", "design": {"dopant": "Rb", "codopant": "La", "share": 75}, "added_cations_1e14_per_cm2": {"La": 5.44, "Rb": 1.81}, "method": "Learned potentials made this structure. NEP89 quenched the two films, and PET-MAD relaxed them, and then, with every mass set to 25 u, melted the middle of the stack at 5000 K, held it at 3200 K for 4.5 ps, cooled it to 1400 K in 9 ps and then to 100 K, and relaxed it. r²SCAN at 500 eV (PAW, Γ point, dipole correction) then relaxed it for up to 12 steps, towards 0.12 eV/Å. Atoms tagged 0 stayed where the potentials put them, and those tagged 2 moved as one body. The undoped stacks' and crystalline oxides' values were calculated beforehand in the DFT code, with the same PAW files. A threshold shift is the vacuum step of a blank, which is the same stack with a layer of HfO₂, less this stack's.", "check_against_measurements": "This method missed its check: for six elements, differences between mean shifts were 0.32 V off, where 0.25 was allowed and predicting no change gives 0.44. That supports a large change's direction, and not its size. The other quantities are unchecked. No measured shift was compared for Rb.", "limits": "There is no silicon channel, gate metal or fixed charge, and the layer was put at the interface by hand. The potentials have no explicit long-range electrostatics. PET-MAD's energies favour large dipoles more than r²SCAN's do, so it probably exaggerates differences between layers. The slab's free faces can set its gap. The melt's height is fixed by an assumed volume for each oxide, which the added thickness mostly repeats.", "note": "This is one small glass. Its step scatters from glass to glass by 0.6 to 1.2 V, depending on the layer, so only the mean of many is a prediction. A state's shares are as the DFT code divides it among the atoms, and another division would give other shares.", "zero_of_the_shifts": "The blank only adds HfO₂ to HfO₂, which should shift nothing, yet its vacuum step lies 0.26 ± 0.05 V from that of the stack with no layer, for an unknown cause. So the zero of these shifts is unsure by about that much, and those from the blank were mostly more negative than the measured ones.", "threshold_shift_of_all_cells_V": {"mean": -1.153, "standard_error": 0.085, "cells": 126, "mean_from_the_stack_with_no_layer": -0.885}, "r2SCAN": {"vacuum_step_hafnia_less_silica_eV": -2.804, "slab_gap_eV": 3.282, "highest_filled_state_shares": {"O": 0.95, "Si": 0.03, "Hf": 0.0, "La": 0.02, "Rb": 0.0}, "lowest_empty_state_shares": {"O": 0.4, "Si": 0.0, "Hf": 0.6, "La": 0.0, "Rb": 0.0}, "threshold_shift_V": 1.304, "largest_force_left_eV_per_angstrom": 0.106, "dopants": {"La": {"effective_coordination_number": 5.38, "oxygen_bond_angstrom": 2.413, "share_of_its_oxygens_on_Si": 0.48, "share_of_its_oxygens_on_Hf": 0.6}, "Rb": {"effective_coordination_number": 6.76, "oxygen_bond_angstrom": 3.034, "share_of_its_oxygens_on_Si": 0.87, "share_of_its_oxygens_on_Hf": 0.33}}, "Si_O_Si_bridges": 41, "oxygens_on_one_Si": 14, "O_O_bonds": 0}, "structure_from_the_learned_potentials": {"cell_angstrom": [10.5, 10.5, 30.0], "elements": "O Si O O O O Si O O O Si O O O Si O O Si O Si O Si O O O Si O Si Si O Si Si O O O O Si O O O O O Si O O O O O Si Si Si Si O O O O O O O O Si O O Si Si Si O O Si O Si O O Hf O Hf Hf Hf Hf O Hf O Hf Hf O O Hf O Hf O Hf O Hf O O Hf O O O Hf O Hf O O O O O O O O O O Hf O O O O O O O O O O O Hf Hf Hf O Hf O O Hf O O O O Hf O Hf O Hf O O O La O O O La O O Rb La O La Rb O O La O La O", "tags": "010100001001101001000101011101000010001111011110110101011011111010010011112211221221121212112222111112212221122121222111122212211112121112222121111111111111111111", "positions_angstrom": [[2.121, 7.28, 5.421], [6.397, 9.162, 10.009], [10.264, 1.556, 8.156], [2.347, 7.549, 14.895], [2.691, 8.242, 7.91], [8.355, 8.876, 6.975], [4.831, 10.38, 6.304], [0.05, 10.174, 6.195], [5.988, 1.51, 11.696], [6.27, 8.581, 8.543], [0.687, 0.964, 6.932], [2.969, 6.396, 11.639], [1.258, 2.319, 10.121], [10.127, 7.461, 5.792], [1.375, 6.661, 11.553], [0.096, 8.623, 8.208], [5.405, 4.219, 6.57], [5.808, 4.852, 10.171], [1.073, 3.748, 7.76], [0.381, 2.865, 8.915], [3.674, 9.359, 5.726], [8.627, 3.853, 10.55], [3.021, 3.514, 5.898], [7.399, 8.465, 11.117], [0.8, 4.905, 5.437], [6.826, 3.522, 17.335], [4.843, 7.687, 12.956], [3.464, 6.452, 15.305], [0.868, 6.426, 6.004], [5.191, 3.379, 10.202], [1.425, 3.586, 6.185], [3.498, 0.993, 8.527], [4.831, 1.484, 5.83], [4.603, 10.494, 7.897], [6.994, 0.142, 9.756], [6.742, 6.724, 6.813], [9.913, 8.779, 6.745], [4.023, 2.496, 8.129], [3.74, 1.063, 10.148], [3.655, 2.543, 12.284], [8.166, 2.32, 10.408], [8.974, 4.07, 12.118], [6.857, 8.356, 7.057], [3.577, 10.019, 12.982], [8.455, 8.452, 13.633], [9.808, 3.974, 9.488], [5.404, 5.56, 11.584], [1.055, 6.288, 7.623], [4.271, 6.247, 12.511], [10.374, 4.259, 12.955], [1.317, 7.613, 8.513], [7.686, 9.274, 12.536], [0.813, 2.128, 5.782], [0.806, 7.831, 12.444], [2.126, 0.716, 7.675], [3.013, 5.286, 16.323], [6.207, 9.722, 13.138], [6.137, 9.443, 6.061], [7.42, 4.844, 10.15], [1.24, 7.129, 10.016], [4.822, 9.214, 12.416], [0.735, 5.232, 11.981], [2.744, 9.62, 18.721], [5.452, 5.758, 7.184], [7.394, 1.085, 10.992], [3.242, 7.932, 6.392], [4.287, 6.706, 6.577], [4.966, 9.184, 10.788], [4.372, 2.923, 6.586], [5.309, 5.519, 8.79], [4.612, 2.18, 11.096], [7.902, 4.534, 16.652], [3.006, 1.875, 19.033], [7.998, 5.959, 19.362], [2.574, 3.386, 22.558], [4.324, 4.8, 23.044], [0.761, 5.699, 18.704], [9.665, 3.297, 20.511], [4.324, 10.047, 23.058], [6.078, 5.912, 22.764], [6.074, 8.376, 20.391], [9.573, 3.382, 22.562], [0.824, 4.797, 23.044], [2.711, 8.505, 20.416], [6.498, 4.345, 18.776], [2.574, 0.66, 22.762], [9.799, 4.046, 16.148], [4.323, 8.673, 24.529], [9.414, 8.716, 20.437], [7.82, 3.425, 24.517], [4.337, 0.35, 18.805], [9.504, 4.438, 18.878], [9.575, 2.131, 24.146], [2.573, 8.634, 22.574], [4.32, 3.428, 24.515], [0.825, 10.046, 23.058], [8.048, 2.116, 20.426], [6.468, 7.038, 18.743], [0.826, 4.647, 20.881], [0.423, 1.358, 14.94], [5.659, 1.622, 19.724], [7.826, 4.798, 23.047], [0.824, 6.232, 24.575], [7.724, 9.886, 20.923], [4.325, 0.989, 24.574], [6.071, 3.388, 22.56], [6.072, 8.635, 22.574], [0.436, 10.445, 13.568], [7.827, 4.642, 20.951], [0.825, 0.988, 24.576], [0.827, 3.426, 24.515], [0.736, 2.644, 16.808], [2.574, 7.379, 24.153], [4.342, 4.156, 20.804], [7.83, 6.232, 24.578], [9.574, 0.655, 22.766], [6.076, 0.66, 22.764], [9.743, 7.095, 19.244], [2.468, 1.509, 14.882], [0.82, 10.209, 16.208], [0.808, 9.436, 20.811], [9.575, 5.91, 22.76], [9.572, 8.631, 22.573], [4.324, 6.233, 24.573], [6.18, 3.31, 20.516], [7.823, 10.045, 23.06], [6.074, 2.136, 24.145], [0.609, 2.854, 13.294], [2.448, 3.305, 20.346], [7.458, 2.051, 17.659], [0.682, 2.095, 20.237], [2.575, 2.136, 24.143], [4.33, 9.83, 20.862], [2.573, 5.912, 22.759], [9.207, 2.341, 15.217], [6.11, 9.718, 18.802], [7.528, 0.648, 19.134], [7.824, 0.986, 24.579], [9.576, 7.378, 24.153], [0.824, 8.673, 24.529], [6.076, 7.381, 24.155], [4.387, 7.293, 20.381], [7.82, 8.672, 24.531], [4.57, 7.291, 16.177], [1.828, 1.18, 11.996], [5.443, 3.541, 16.554], [2.397, 4.432, 18.733], [2.091, 7.097, 19.147], [3.216, 9.798, 15.349], [8.274, 0.255, 12.088], [9.978, 4.988, 14.363], [6.591, 1.791, 14.439], [0.857, 0.545, 18.363], [4.315, 0.666, 16.872], [0.115, 8.276, 14.449], [6.976, 6.24, 14.527], [4.064, 5.593, 13.99], [9.25, 10.088, 18.888], [3.157, 2.958, 16.515], [0.249, 5.723, 16.863], [4.33, 6.088, 18.245], [7.825, 7.344, 20.834]]}, "structure_after_r2SCAN": {"cell_angstrom": [10.5, 10.5, 30.0], "elements": "O Si O O O O Si O O O Si O O O Si O O Si O Si O Si O O O Si O Si Si O Si Si O O O O Si O O O O O Si O O O O O Si Si Si Si O O O O O O O O Si O O Si Si Si O O Si O Si O O Hf O Hf Hf Hf Hf O Hf O Hf Hf O O Hf O Hf O Hf O Hf O O Hf O O O Hf O Hf O O O O O O O O O O Hf O O O O O O O O O O O Hf Hf Hf O Hf O O Hf O O O O Hf O Hf O Hf O O O La O O O La O O Rb La O La Rb O O La O La O", "tags": "010100001001101001000101011101000010001111011110110101011011111010010011112211221221121212112222111112212221122121222111122212211112121112222121111111111111111111", "positions_angstrom": [[2.121, 7.28, 5.421], [6.404, 9.167, 10.004], [10.264, 1.556, 8.156], [2.415, 7.704, 14.967], [2.691, 8.242, 7.91], [8.355, 8.876, 6.975], [4.831, 10.38, 6.304], [0.05, 10.174, 6.195], [5.974, 1.485, 11.731], [6.27, 8.581, 8.543], [0.687, 0.964, 6.932], [2.965, 6.226, 11.569], [1.254, 2.317, 10.122], [10.127, 7.461, 5.792], [1.396, 6.62, 11.53], [0.096, 8.623, 8.208], [5.405, 4.219, 6.57], [5.81, 4.85, 10.168], [1.073, 3.748, 7.76], [0.381, 2.865, 8.915], [3.674, 9.359, 5.726], [8.612, 3.857, 10.554], [3.021, 3.514, 5.898], [7.407, 8.448, 11.102], [0.8, 4.905, 5.437], [6.835, 3.736, 17.356], [4.729, 7.693, 12.899], [3.519, 6.573, 15.321], [0.868, 6.426, 6.004], [5.235, 3.362, 10.199], [1.425, 3.586, 6.185], [3.498, 0.993, 8.527], [4.831, 1.484, 5.83], [4.603, 10.494, 7.897], [7.008, 0.149, 9.768], [6.742, 6.724, 6.813], [9.913, 8.779, 6.745], [4.023, 2.496, 8.129], [3.746, 1.068, 10.152], [3.66, 2.594, 12.265], [8.166, 2.319, 10.469], [8.921, 4.112, 12.136], [6.857, 8.356, 7.057], [3.626, 10.1, 13.0], [8.503, 8.4, 13.595], [9.797, 3.958, 9.496], [5.424, 5.54, 11.61], [1.055, 6.288, 7.623], [4.239, 6.217, 12.494], [10.354, 4.287, 12.916], [1.317, 7.613, 8.513], [7.702, 9.236, 12.526], [0.813, 2.128, 5.782], [0.926, 7.747, 12.533], [2.126, 0.716, 7.675], [2.989, 5.46, 16.368], [6.228, 9.644, 13.16], [6.137, 9.443, 6.061], [7.422, 4.854, 10.135], [1.243, 7.202, 10.037], [4.823, 9.228, 12.416], [0.682, 5.209, 11.882], [2.76, 9.852, 18.775], [5.452, 5.758, 7.184], [7.384, 1.076, 11.022], [3.242, 7.932, 6.392], [4.287, 6.706, 6.577], [4.977, 9.21, 10.791], [4.372, 2.923, 6.586], [5.309, 5.519, 8.79], [4.624, 2.181, 11.095], [7.913, 4.698, 16.62], [3.011, 2.121, 19.075], [7.994, 6.223, 19.416], [2.561, 3.624, 22.607], [4.312, 5.038, 23.093], [0.728, 5.964, 18.656], [9.665, 3.567, 20.552], [4.311, 10.286, 23.106], [6.066, 6.15, 22.813], [6.057, 8.618, 20.435], [9.56, 3.621, 22.611], [0.811, 5.036, 23.093], [2.702, 8.732, 20.445], [6.528, 4.574, 18.798], [2.561, 0.898, 22.81], [9.798, 4.188, 16.12], [4.31, 8.912, 24.578], [9.408, 8.969, 20.475], [7.807, 3.663, 24.566], [4.334, 0.597, 18.842], [9.498, 4.707, 18.92], [9.562, 2.37, 24.195], [2.561, 8.872, 22.623], [4.308, 3.666, 24.564], [0.812, 10.284, 23.106], [8.04, 2.384, 20.483], [6.452, 7.28, 18.817], [0.809, 4.898, 20.951], [0.404, 1.458, 14.959], [5.654, 1.871, 19.782], [7.813, 5.036, 23.096], [0.811, 6.47, 24.624], [7.715, 10.137, 20.985], [4.312, 1.227, 24.623], [6.058, 3.626, 22.609], [6.059, 8.874, 22.623], [0.471, 10.481, 13.659], [7.814, 4.908, 21.004], [0.812, 1.226, 24.625], [0.814, 3.665, 24.564], [0.724, 2.821, 16.811], [2.562, 7.617, 24.202], [4.33, 4.404, 20.835], [7.817, 6.47, 24.627], [9.561, 0.893, 22.815], [6.064, 0.899, 22.813], [9.737, 7.355, 19.276], [2.443, 1.641, 14.888], [0.832, 10.371, 16.291], [0.8, 9.668, 20.862], [9.563, 6.148, 22.809], [9.56, 8.87, 22.622], [4.311, 6.471, 24.622], [6.177, 3.564, 20.55], [7.81, 10.284, 23.108], [6.062, 2.374, 24.194], [0.568, 2.877, 13.268], [2.429, 3.562, 20.367], [7.469, 2.268, 17.713], [0.665, 2.361, 20.258], [2.562, 2.375, 24.192], [4.32, 10.066, 20.92], [2.56, 6.15, 22.808], [9.187, 2.479, 15.232], [6.114, 9.967, 18.861], [7.525, 0.899, 19.208], [7.812, 1.225, 24.628], [9.563, 7.616, 24.202], [0.812, 8.912, 24.578], [6.063, 7.619, 24.204], [4.373, 7.535, 20.427], [7.807, 8.91, 24.58], [4.665, 7.353, 16.183], [1.848, 1.218, 11.998], [5.434, 3.716, 16.611], [2.337, 4.668, 18.764], [2.078, 7.338, 19.156], [3.201, 9.971, 15.352], [8.267, 0.235, 12.114], [10.032, 5.069, 14.323], [6.61, 1.7, 14.526], [0.867, 0.766, 18.393], [4.304, 0.865, 16.91], [0.132, 8.279, 14.487], [7.091, 6.019, 14.119], [4.028, 5.642, 14.014], [9.244, 10.339, 18.948], [3.154, 3.131, 16.499], [0.179, 5.961, 16.828], [4.326, 6.283, 18.269], [7.825, 7.603, 20.89]]}, "run_times": ["melt and quench of 2 cells with the learned potential PET-MAD, 64 runs (162 atoms): 1,971 to 5,144 s each on 4 vCPUs (AMD EPYC, Intel Xeon).", "r²SCAN relaxation, 126 runs (162 atoms): 99 to 1,410 s each on 16 vCPUs (AMD EPYC, Intel Xeon).", "HSE06 single point, 4 runs (162 atoms): 381 to 1,614 s each on 16 vCPUs (AMD EPYC, Intel Xeon)."]}